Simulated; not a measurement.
{"formula": "LaAu2Si2", "space_group": "I4/mmm", "property": "Bader charges", "method": {"name": "r²SCAN, with Bader's analysis of the density", "program": "our DFT code", "known_error": "In our tests on over 100 crystals, our DFT code's and VASP's mean charges of an element differed by 0.01 e in the median, and by about 0.3 e at most, in perchlorates, where our DFT code's match a calculation with all the electrons."}, "notes": ["A Bader charge is not an oxidation state: in a salt it's usually smaller, and in an alloy it also counts how the atoms share the space.", "Our own script averages the atoms' charges, and gives any maximum of the density on a bond between two like atoms of a non-metal or metalloid to those atoms.", "Electrons between the atoms, as in an electride, count as an atom's unless the density has a maximum there.", "The values leave out spin–orbit coupling."], "values": {"mean_charges_e": {"La": 1.6, "Au": -0.86, "Si": 0.06}, "mean_basin_volumes_Å3": {"La": 21.2, "Au": 22.1, "Si": 16.3}}, "structure": {"cell": {"a": 4.374, "c": 10.24}, "sites": [["La", "2a", 0, 0, 0], ["Au", "4d", 0, 0.5, 0.25], ["Si", "4e", 0, 0, 0.3844]], "relaxed_in": "r²SCAN", "starting_structure": "a measured one from the Crystallography Open Database"}, "ground_state": {"method": "r²SCAN", "program": "our DFT code", "energy_above_hull_meV_per_atom": 0, "magnetic_order": "none"}, "run_times": {"this_property": ["Our DFT code, r²SCAN single point with Bader charges (5 atoms, 864 k-points): 7 s on 4 vCPUs (AMD EPYC)."]}}